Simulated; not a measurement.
{"molecule": "Cl2O", "what": "The cross section and rate for the ionisation of dichlorine monoxide by electrons, with its polarisability, in the gas", "formula": "Cl2O", "about": "Each species is calculated as one molecule in vacuum, in its lowest form found. Molecules are chosen to fill series, and some have never been made.", "series": ["The ions of MCl2, in the gas", "The ions of OX2, in the gas", "The ions of OH₂₋ₙClₙ, in the gas"], "method": {"structure": "The lowest form found of the neutral, a singlet, from starts that the learned potential OrbMol-v2 proposed. It was relaxed in ωB97X-D3(BJ), in PySCF.", "cross_section": "The binary-encounter-Bethe (BEB) model of Kim and Rudd (Phys. Rev. A 50, 3954), a formula with no fitted constant, on the binding and kinetic energies of Hartree–Fock orbitals from PySCF 2.15.1. Those are in def2-TZVP. The level with the largest share (94%) of the orbital that ωB97X-D3(BJ)'s ion lacks is moved to ωB97M-V's vertical ionisation energy, as is any that lies above that, and the others keep Hartree–Fock's energies, which are often too deep. The rates depend strongly on those levels, so they're rougher than the peak. It's the total over all the ions that a collision gives, but leaves out excitation followed by autoionisation. Orbitals of like energies are listed together. Atoms beyond Ne have that basis uncontracted, and SBKJC core potentials, after Huo and Kim (Chem. Phys. Lett. 319, 576). Ionisation from those cores is left out.", "on_G₀W₀'s_levels": "The same sum, on ωB97X-D3(BJ)'s orbitals in that basis, with their binding energies from PySCF's G₀W₀ (density-fitted, by analytic continuation), and with no level moved. Each estimates a band of the photoelectron spectrum, without spin–orbit coupling, though beyond about 20 eV a real band often breaks up into satellites. Levels that DFT puts deeper than 40 eV only keep DFT's energies, and are marked so. A level's make-up is Löwdin's, in the free atoms' orbitals.", "dipole_and_polarisability": "ωB97M-V without its VV10 term, in PySCF, with all electrons in x2c-TZVPPall and diffuse functions. The polarisability is the electronic part alone, from the dipole in small static fields."}, "checks_against_measurements": ["On 13 measured peak cross sections of main-group molecules (etchants, CO2 and halides of Si, Ga, Ge and Sn), BEB on Hartree–Fock's levels is off by a mean of 1.54 Å² (20.6%), and it misses the limits that were set beforehand (20% in values, 50% in their differences, and 85% of those with the right sign). Its mean signed error is -9.8%, and its largest is 3.71 Å². Its differences between related molecules are 38% off, and 10 of the 11 that are clearly not zero have the right sign. On those 13, BEB on G₀W₀'s levels is off by 22.7%, and misses the limits too. On 7 more (alcohols, oxides of nitrogen and C2H2), which are too few to judge, the two are off by 12.5% and 20.6%, or 16.1% and 19.5% with a rough value for SiMe4.", "The rates, and the cross sections away from the peak, aren't checked.", "On 240 measured photoelectron bands up to 20 eV, of 50 small closed-shell molecules with no metal (matched in order), G₀W₀ is off by a mean of 0.24 eV (1.6%) and at most 1.0 eV, which passes the limit of 3% that was set beforehand. On 58 measured first bands of closed shells, many with heavy atoms, G₀W₀ is off by a mean of 0.15 eV (1.3%) and at most 0.5 eV, which passes the limit of 3% that was set beforehand. Radicals' aren't checked.", "On 16 measured polarisabilities (of hydrides, halides, three metallocenes and OsO4), ωB97M-V is off by a mean of 0.31 Å³ (3.6%), which passes the limit of 6% that was set beforehand, as do its trends. It had no case like this one, so this counts as unchecked."], "vertical_ionisation_energy_eV": {"ωB97M-V": 10.87, "PBE0-D3(BJ)": 10.72, "r²SCAN-D4": 10.51, "B2GP-PLYP-D3(BJ)": 10.87, "CCSD(T)": 10.91}, "Hartree–Fock_orbitals_[binding_eV,kinetic_eV,electrons]": [[12.1, 41.8, 2, "moved to the ionisation energy"], [12.9, 27.1, 2], [13.3, 34.5, 2], [13.6, 24.9, 2], [17.9, 42.5, 2], [18.4, 39.9, 2], [18.5, 49.5, 2], [27.7, 34.5, 2], [30.9, 19.0, 2], [39.6, 59.6, 2], [563.3, 794.8, 2]], "BEB_cross_section_Å²": {"12 eV": 0.104, "15 eV": 0.751, "20 eV": 2.25, "30 eV": 4.63, "50 eV": 6.77, "70 eV": 7.33, "100 eV": 7.26, "200 eV": 5.87, "500 eV": 3.48, "1000 eV": 2.12}, "its_peak": {"eV": 80, "Å²": 7.38}, "BEB_rate_coefficient_for_Maxwellian_electrons_m³_per_s": {"kT = 2 eV": {"value": 1e-16, "with_the_methods'_highest_and_lowest_ionisation_energies": [1e-16, 1.2e-16]}, "kT = 3 eV": {"value": 1e-15, "with_the_methods'_highest_and_lowest_ionisation_energies": [1e-15, 1.1e-15]}, "kT = 5 eV": {"value": 7.9e-15, "with_the_methods'_highest_and_lowest_ionisation_energies": [7.8e-15, 8.2e-15]}, "kT = 10 eV": {"value": 4.6e-14, "with_the_methods'_highest_and_lowest_ionisation_energies": [4.6e-14, 4.7e-14]}}, "on_G₀W₀'s_levels": {"G₀W₀_levels_[binding_eV,kinetic_eV,electrons,make-up]": [[11.0, 47.2, 2, "62% Cl 3p, 38% O 2p"], [12.4, 26.9, 2, "99% Cl 3p"], [12.7, 35.7, 2, "81% Cl 3p"], [13.0, 25.0, 2, "100% Cl 3p"], [16.2, 44.1, 2, "61% O 2p, 38% Cl 3p"], [16.6, 43.8, 2, "51% O 2p, 40% Cl 3p"], [17.8, 41.3, 2, "47% Cl 3p, 39% O 2p"], [24.2, 36.5, 2, "71% Cl 3s"], [27.2, 19.9, 2, "81% Cl 3s"], [34.0, 58.0, 2, "63% O 2s, 22% Cl 3s"], [526.5, 794.0, 2, "100% O 1s", "DFT's"]], "BEB_cross_section_Å²": {"12 eV": 0.0785, "15 eV": 0.892, "20 eV": 2.62, "30 eV": 5.21, "50 eV": 7.5, "70 eV": 8.05, "100 eV": 7.92, "200 eV": 6.36, "500 eV": 3.76, "1000 eV": 2.28}, "its_peak": {"eV": 78, "Å²": 8.08}, "BEB_rate_coefficient_for_Maxwellian_electrons_m³_per_s": {"kT = 2 eV": 1.2e-16, "kT = 3 eV": 1.2e-15, "kT = 5 eV": 9e-15, "kT = 10 eV": 5.1e-14}, "agreement": "Its first level, at 11.04 eV, is 2% above ωB97M-V's vertical ionisation energy. Its peak is 10% above that on Hartree–Fock's levels, and its rate at kT = 3 eV is 15% above theirs."}, "in_ωB97M-V": {"dipole_moment_D": 0.58, "mean_polarisability_Å³": 5.61}, "atoms_in_ωB97X-D3(BJ)_Å": "O 0.000 0.000 0.000; Cl -0.620 -0.160 1.554; Cl 1.410 -0.894 -0.199", "run_times": ["ωB97X-D3(BJ) relaxations of a neutral species, with its vibrations, and its single points in four functionals and with spin–orbit coupling, and its ions at that structure, its Hartree–Fock orbitals and its dipole in small fields, in PySCF (3 atoms): 85 s on 4 vCPUs (AMD EPYC).", "ωB97X-D3(BJ) single points of a neutral and its cation, with the neutral's Hartree–Fock orbitals and G0W0 levels, in PySCF (3 atoms): 19 s on 4 vCPUs (AMD EPYC)."]}